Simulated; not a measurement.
{"formula": "FeTeSe", "space_group": "Pmn2_1", "property": "Bader charges", "method": {"name": "r²SCAN, with Bader's analysis of the density", "program": "our DFT code", "known_error": "In our tests on over 100 crystals, our DFT code's and VASP's mean charges of an element differed by 0.01 e in the median, and by about 0.3 e at most, in perchlorates, where our DFT code's match a calculation with all the electrons."}, "notes": ["A Bader charge is not an oxidation state: in a salt it's usually smaller, and in an alloy it also counts how the atoms share the space.", "Our own script averages the atoms' charges, and gives any maximum of the density on a bond between two like atoms of a non-metal or metalloid to those atoms.", "Electrons between the atoms, as in an electride, count as an atom's unless the density has a maximum there.", "The values leave out spin–orbit coupling.", "The remaining notes are on the crystal's structure and ground state.", "Without a U, r²SCAN can turn an insulating sulfide or selenide with moments into a metal, as r²SCAN did GaV₄S₈ in our tests, though most such metals had no gap in HSE06 either.", "r²SCAN can give a metal moments that are too large, or that the real one lacks, and can choose the wrong order."], "values": {"mean_charges_e": {"Fe": 0.82, "Te": -0.18, "Se": -0.64}, "mean_basin_volumes_Å3": {"Fe": 12.4, "Te": 29.0, "Se": 25.6}}, "structure": {"cell": {"a": 3.88, "b": 5.385, "c": 6.412}, "sites": [["Fe", "2a", 0, 0.231, 0], ["Te", "2a", 0, 0.443, 0.3723], ["Se", "2a", 0, 0.0537, 0.6267]], "relaxed_in": "r²SCAN", "starting_structure": "a calculated one from the Open Quantum Materials Database"}, "ground_state": {"method": "r²SCAN", "program": "our DFT code", "energy_above_hull_meV_per_atom": 114, "magnetic_order": "antiferromagnetic"}, "run_times": {"this_property": ["Our DFT code, r²SCAN single point with Bader charges (6 atoms, 672 k-points, spin-polarised): 99 s on 16 vCPUs (Intel Xeon)."]}}